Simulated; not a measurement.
{"series": "Ions by the loss of F from IrF(CO)ₙ, in the gas", "what_changes": "the number of CO ligands, n", "about": "These values are gathered from the members' own records, and the series may have further members that aren't given here. A pair of members is compared in the methods that have both. The methods disagree on it if two put it in opposite orders, each by more than any stated margin, and it's otherwise too close to tell if one is within that margin. Signs are counted likewise. A percentage is null where the mean size is within the margin. Agreement between methods doesn't show that they're right.", "quantities": [{"quantity": "the threshold at 0 K of dissociative attachment, with the electron on what is lost, in eV", "methods_and_checks": ["A threshold is the least energy that an electron has to bring for the parts at rest, with no barrier or resonance calculated, and a negative one means that the step gives out energy. Single points in PySCF, in a triple-zeta basis with diffuse functions (quadruple zeta for CCSD(T)), on ωB97X-D3(BJ) structures, with a shared spin–orbit shift and, unless the value is vertical, zero-point energy. A member may never have been made. Each ion has the lowest form that any start reached. Other isomers weren't searched for, and may lie lower. Thresholds of attachment aren't checked against measurements."], "members": [{"member": "e⁻ + IrF → Ir + F⁻", "note": "The spin–orbit shift, which is only rough for a transition metal's ions, is 0.18 eV for this value.", "ωB97M-V": 0.84, "PBE0-D3(BJ)": 0.72, "r²SCAN-D4": 1.03, "B2GP-PLYP-D3(BJ)": 0.64, "CCSD(T)": 0.68}, {"member": "e⁻ + IrF(CO) → Ir(CO) + F⁻", "ωB97M-V": 0.91, "PBE0-D3(BJ)": 0.96, "r²SCAN-D4": 1.05, "B2GP-PLYP-D3(BJ)": 0.67, "CCSD(T)": 0.74}, {"member": "e⁻ + IrF(CO)2 → Ir(CO)2 + F⁻", "ωB97M-V": 1.2, "PBE0-D3(BJ)": 1.46, "r²SCAN-D4": 1.7, "B2GP-PLYP-D3(BJ)": 1.38, "CCSD(T)": 1.38}, {"member": "e⁻ + IrF(CO)3 → Ir(CO)3 + F⁻", "ωB97M-V": 1.39, "PBE0-D3(BJ)": 1.31, "r²SCAN-D4": 1.38, "B2GP-PLYP-D3(BJ)": 1.28, "CCSD(T)": 1.38}], "agreement": {"margin": 0.05, "all methods": {"on_each_member's_sign": {"agree": 4, "disagree": 0}, "on_each_pair's_order": {"agree": 4, "disagree": 1, "too_close_to_tell": 1}}, "PBE0-D3(BJ) against ωB97M-V": {"on_each_member's_sign": {"agree": 4, "disagree": 0}, "on_each_pair's_order": {"agree": 5, "disagree": 1}, "mean_difference": 0.0275, "mean_absolute_difference_as_percent_of_the_mean_size": 11.8, "mean_absolute_difference_in_changes_between_members_as_percent_of_their_mean_size": 65.5}, "r²SCAN-D4 against ωB97M-V": {"on_each_member's_sign": {"agree": 4, "disagree": 0}, "on_each_pair's_order": {"agree": 4, "disagree": 1, "too_close_to_tell": 1}, "mean_difference": 0.205, "mean_absolute_difference_as_percent_of_the_mean_size": 19.4, "mean_absolute_difference_in_changes_between_members_as_percent_of_their_mean_size": 81.4}, "B2GP-PLYP-D3(BJ) against ωB97M-V": {"on_each_member's_sign": {"agree": 4, "disagree": 0}, "on_each_pair's_order": {"agree": 4, "disagree": 1, "too_close_to_tell": 1}, "mean_difference": -0.0925, "mean_absolute_difference_as_percent_of_the_mean_size": 16.8, "mean_absolute_difference_in_changes_between_members_as_percent_of_their_mean_size": 69.6}, "CCSD(T) against ωB97M-V": {"on_each_member's_sign": {"agree": 4, "disagree": 0}, "on_each_pair's_order": {"agree": 5, "disagree": 0, "too_close_to_tell": 1}, "mean_difference": -0.04, "mean_absolute_difference_as_percent_of_the_mean_size": 12.0, "mean_absolute_difference_in_changes_between_members_as_percent_of_their_mean_size": 61.9}}}, {"quantity": "the threshold at 0 K of dissociative ionisation, in eV", "methods_and_checks": ["A threshold is the least energy that an electron has to bring for the parts at rest, with no barrier or resonance calculated, and a negative one means that the step gives out energy. Single points in PySCF, in a triple-zeta basis with diffuse functions (quadruple zeta for CCSD(T)), on ωB97X-D3(BJ) structures, with a shared spin–orbit shift and, unless the value is vertical, zero-point energy. A member may never have been made. Each ion has the lowest form that any start reached. Other isomers weren't searched for, and may lie lower. The check that follows covers only the members that are marked as within it. On 16 measured thresholds of dissociative ionisation (of halomethanes, three hydrides and three carbonyls), ωB97M-V is off by a mean of 0.25 eV (2.1%), which passes the limit of 3% that was set beforehand, as do its trends."], "members": [{"member": "e⁻ + IrF → Ir⁺ + F + 2 e⁻", "note": "The methods disagree on the spin of Ir⁺: the triplet is lower in ωB97M-V, by up to 0.13 eV. The relaxed Ir⁺ is taken as the quintet in every method. The spin–orbit shift, which is only rough for a transition metal's ions, is 0.23 eV for this value.", "ωB97M-V": 13.04, "PBE0-D3(BJ)": 12.8, "r²SCAN-D4": 13.16, "B2GP-PLYP-D3(BJ)": 12.8, "CCSD(T)": 12.69}, {"member": "e⁻ + IrF(CO) → Ir(CO)⁺ + F + 2 e⁻", "ωB97M-V": 12.66, "PBE0-D3(BJ)": 12.75, "r²SCAN-D4": 13.07, "B2GP-PLYP-D3(BJ)": 12.78, "CCSD(T)": 12.76}, {"member": "e⁻ + IrF(CO)2 → Ir(CO)2⁺ + F + 2 e⁻", "note": "The triplet of Ir(CO)2⁺ lies too close to its singlet to be sure of its spin.", "ωB97M-V": 13.02, "PBE0-D3(BJ)": 13.13, "r²SCAN-D4": 13.5, "B2GP-PLYP-D3(BJ)": 13.26, "CCSD(T)": 13.17}, {"member": "e⁻ + IrF(CO)3 → Ir(CO)3⁺ + F + 2 e⁻", "ωB97M-V": 12.26, "PBE0-D3(BJ)": 12.3, "r²SCAN-D4": 12.62, "B2GP-PLYP-D3(BJ)": 12.39, "CCSD(T)": 12.33}], "agreement": {"margin": 0.05, "all methods": {"on_each_member's_sign": {"agree": 4, "disagree": 0}, "on_each_pair's_order": {"agree": 4, "disagree": 1, "too_close_to_tell": 1}}, "PBE0-D3(BJ) against ωB97M-V": {"on_each_member's_sign": {"agree": 4, "disagree": 0}, "on_each_pair's_order": {"agree": 4, "disagree": 0, "too_close_to_tell": 2}, "mean_difference": 0.0, "mean_absolute_difference_as_percent_of_the_mean_size": 0.9, "mean_absolute_difference_in_changes_between_members_as_percent_of_their_mean_size": 40.7}, "r²SCAN-D4 against ωB97M-V": {"on_each_member's_sign": {"agree": 4, "disagree": 0}, "on_each_pair's_order": {"agree": 5, "disagree": 0, "too_close_to_tell": 1}, "mean_difference": 0.343, "mean_absolute_difference_as_percent_of_the_mean_size": 2.7, "mean_absolute_difference_in_changes_between_members_as_percent_of_their_mean_size": 41.9}, "B2GP-PLYP-D3(BJ) against ωB97M-V": {"on_each_member's_sign": {"agree": 4, "disagree": 0}, "on_each_pair's_order": {"agree": 4, "disagree": 0, "too_close_to_tell": 2}, "mean_difference": 0.0625, "mean_absolute_difference_as_percent_of_the_mean_size": 1.4, "mean_absolute_difference_in_changes_between_members_as_percent_of_their_mean_size": 53.7}, "CCSD(T) against ωB97M-V": {"on_each_member's_sign": {"agree": 4, "disagree": 0}, "on_each_pair's_order": {"agree": 4, "disagree": 1, "too_close_to_tell": 1}, "mean_difference": -0.0075, "mean_absolute_difference_as_percent_of_the_mean_size": 1.3, "mean_absolute_difference_in_changes_between_members_as_percent_of_their_mean_size": 56.7}}}, {"quantity": "the threshold at 0 K of dissociative attachment, with the electron on what remains, in eV", "methods_and_checks": ["A threshold is the least energy that an electron has to bring for the parts at rest, with no barrier or resonance calculated, and a negative one means that the step gives out energy. Single points in PySCF, in a triple-zeta basis with diffuse functions (quadruple zeta for CCSD(T)), on ωB97X-D3(BJ) structures, with a shared spin–orbit shift and, unless the value is vertical, zero-point energy. A member may never have been made. Each ion has the lowest form that any start reached. Other isomers weren't searched for, and may lie lower. Thresholds of attachment aren't checked against measurements."], "members": [{"member": "e⁻ + IrF → Ir⁻ + F", "note": "ωB97M-V is 0.41 eV from CCSD(T) for this value, so the main value is unsure. The spin–orbit shift, which is only rough for a transition metal's ions, is 0.40 eV for this value.", "ωB97M-V": 2.78, "PBE0-D3(BJ)": 2.53, "r²SCAN-D4": 2.73, "B2GP-PLYP-D3(BJ)": 2.49, "CCSD(T)": 2.37}, {"member": "e⁻ + IrF(CO) → Ir(CO)⁻ + F", "note": "ωB97M-V is 0.70 eV from CCSD(T) for this value, so the main value is unsure. The spin–orbit shift, which is only rough for a transition metal's ions, is 0.42 eV for this value.", "ωB97M-V": 3.35, "PBE0-D3(BJ)": 3.0, "r²SCAN-D4": 3.06, "B2GP-PLYP-D3(BJ)": 2.54, "CCSD(T)": 2.65}, {"member": "e⁻ + IrF(CO)2 → Ir(CO)2⁻ + F", "ωB97M-V": 2.91, "PBE0-D3(BJ)": 2.64, "r²SCAN-D4": 2.73, "B2GP-PLYP-D3(BJ)": 2.36, "CCSD(T)": 2.58}, {"member": "e⁻ + IrF(CO)3 → Ir(CO)3⁻ + F", "ωB97M-V": 2.29, "PBE0-D3(BJ)": 1.94, "r²SCAN-D4": 1.95, "B2GP-PLYP-D3(BJ)": 1.86, "CCSD(T)": 2.12}], "agreement": {"margin": 0.05, "all methods": {"on_each_member's_sign": {"agree": 4, "disagree": 0}, "on_each_pair's_order": {"agree": 4, "disagree": 1, "too_close_to_tell": 1}}, "PBE0-D3(BJ) against ωB97M-V": {"on_each_member's_sign": {"agree": 4, "disagree": 0}, "on_each_pair's_order": {"agree": 6, "disagree": 0}, "mean_difference": -0.305, "mean_absolute_difference_as_percent_of_the_mean_size": 10.8, "mean_absolute_difference_in_changes_between_members_as_percent_of_their_mean_size": 11.5}, "r²SCAN-D4 against ωB97M-V": {"on_each_member's_sign": {"agree": 4, "disagree": 0}, "on_each_pair's_order": {"agree": 5, "disagree": 0, "too_close_to_tell": 1}, "mean_difference": -0.215, "mean_absolute_difference_as_percent_of_the_mean_size": 7.6, "mean_absolute_difference_in_changes_between_members_as_percent_of_their_mean_size": 29.6}, "B2GP-PLYP-D3(BJ) against ωB97M-V": {"on_each_member's_sign": {"agree": 4, "disagree": 0}, "on_each_pair's_order": {"agree": 4, "disagree": 1, "too_close_to_tell": 1}, "mean_difference": -0.52, "mean_absolute_difference_as_percent_of_the_mean_size": 18.4, "mean_absolute_difference_in_changes_between_members_as_percent_of_their_mean_size": 50.8}, "CCSD(T) against ωB97M-V": {"on_each_member's_sign": {"agree": 4, "disagree": 0}, "on_each_pair's_order": {"agree": 6, "disagree": 0}, "mean_difference": -0.402, "mean_absolute_difference_as_percent_of_the_mean_size": 14.2, "mean_absolute_difference_in_changes_between_members_as_percent_of_their_mean_size": 50.5}}}]}